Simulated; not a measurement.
{"formula": "Sr4AuIn", "space_group": "C2/c", "property": "relaxed structure and formation energy", "method": {"name": "r²SCAN", "program": "dft", "known_error": "On alloys and other crystals with few anions or none in our tests, it missed measured formation enthalpies by 0.05 eV per atom and volumes by 1.5% on average. Its competing phases and elements may have used any of our builds. Put on one zero, their energies agreed within 0.13 meV per atom in nine of ten, but about one magnetic run in fifty ended in another state."}, "notes": ["A learned potential took the relaxation's first steps, and DFT finished it. No distortion of lower symmetry was looked for, except any that an order of spins or orbitals brings, so the crystal may be unstable against one.", "The values with spin–orbit coupling rest on a further run, with no atom moved. All the others leave it out.", "The hull is built from a list of measured and predicted phases of these elements, in the same method. Most of those were relaxed by a learned potential and then loosely by DFT, which in a few left the potential's cell as it was.", "In our tests the cohesive energies of 22 transition metals missed by 0.4 eV per atom on average, and a compound carries its elements' errors in proportion.", "The states at the Fermi level are averaged over about 0.1 eV.", "A label such as Sr1 counts that element's sites, in the structure's order.", "The formation energy is relative to fcc Sr (ferromagnetic in r²SCAN, unlike the real metal; the moments lower that metal by about 8 meV per Sr atom), fcc Au and tetragonal In.", "Our list of phases has no other structure of this formula, so none was compared."], "values": {"formation_energy_eV_per_atom": -0.46, "energy_above_hull_meV_per_atom": 64, "cohesive_energy_eV_per_atom": 2.63, "band_gap_eV": 0.0, "states_at_fermi_level_per_eV_per_atom": 0.85, "unenhanced_sommerfeld_coefficient_mJ_per_K2_per_mol_of_atoms": 2.0, "density_g_per_cm3": 4.58, "volume_Å3_per_atom": 40.04, "magnetic_order": "none", "formation_energy_with_spin_orbit_eV_per_atom": -0.465, "band_gap_with_spin_orbit_eV": 0.0, "states_at_fermi_level_with_spin_orbit_per_eV_per_atom": 0.84, "dimensions_of_bonding": 3, "is_polar": false, "nearest_neighbours_Å": {"Sr–Au": 3.22, "Sr–In": 3.45}, "neighbours": {"Sr1": "2 Au at 3.41 and 3.46 Å, 2 In at 3.45 and 3.52 Å and 8 Sr at 3.87 to 4.40 Å", "Sr2": "2 Au at 3.22 and 3.27 Å, 2 In at 3.45 and 3.54 Å and 9 Sr at 3.87 to 4.40 Å", "Au": "8 Sr at 3.22 to 3.46 Å", "In": "8 Sr (4 at 3.45, 2 at 3.52 and 2 at 3.54 Å)"}, "shortest_distances_of_other_pairs_Å": {"Au–Au": 3.69}, "lowest_mixture_of_other_formulas": [{"formula": "Sr5Au2In", "space_group": "I4/mcm", "share_of_atoms": 0.548, "formation_energy_eV_per_atom": -0.613, "structure_is_from": "Alexandria"}, {"formula": "Sr28In11", "space_group": "Imm2", "share_of_atoms": 0.348, "formation_energy_eV_per_atom": -0.388, "structure_is_from": "the Materials Project"}, {"formula": "Sr5Au2", "space_group": "C2/c", "share_of_atoms": 0.104, "formation_energy_eV_per_atom": -0.513, "structure_is_by_analogy": true}], "energy_above_that_mixture_meV_per_atom": 64}, "structure": {"cell": {"a": 10.276, "b": 15.162, "c": 7.382, "beta": 123.34}, "sites": [["Sr", "8f", 0.1207, 0.1782, 0.0872], ["Sr", "8f", 0.2062, 0.4423, 0.2769], ["Au", "4e", 0, 0.0036, 0.25], ["In", "4e", 0, 0.6345, 0.25]], "relaxed_in": "r²SCAN", "before_relaxation": {"source": "a calculated one from the Alexandria database", "space_group": "C2/c", "cell": {"a": 10.284, "b": 15.14, "c": 7.33, "beta": 122.28}, "sites": [["Sr", "8f", 0.1208, 0.1773, 0.0867], ["Sr", "8f", 0.2053, 0.4399, 0.28], ["Au", "4e", 0, 0.0033, 0.25], ["In", "4e", 0, 0.6347, 0.25]]}}, "notes_on_the_results": {"notes": ["The relaxation ended with a net 0.26 μB in its cell of 12 atoms, which counts as only a trace, so the final run had no spin."]}, "run_times": {"relaxation_and_ground_state": ["The learned potential PET-MAD, first guess at the structure, which DFT may not use (12 atoms): 9 s on 4 vCPUs (AMD EPYC).", "r²SCAN single point, 2 runs (12 atoms): 14 s (75 k-points, light settings) and 40 s (24 k-points, spin-polarised) on 4 vCPUs.", "r²SCAN single point (12 atoms, 75 k-points, spin-polarised, light settings): 38 s on 16 vCPUs (Intel Xeon).", "r²SCAN relaxation, 2 runs (12 atoms): 51 s (192 k-points, 4 steps) and 1.9 min (80 k-points, spin-polarised, 6 steps) on 16 vCPUs (Intel Xeon).", "r²SCAN single point with band energies (12 atoms, 105 k-points, bands at 164 k-points): 34 s on 16 vCPUs (Intel Xeon).", "r²SCAN single point with density of states (12 atoms, 40 k-points, 320-point k-mesh for the density of states): 25 s on 16 vCPUs (Intel Xeon).", "r²SCAN+SOC single point with density of states (12 atoms, 40 k-points, 320-point k-mesh for the density of states): 97 s on 16 vCPUs (Intel Xeon).", "Together these used 99 vCPU-minutes."]}}